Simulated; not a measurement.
{"formula": "CdSiAs2", "space_group": "P-4m2", "property": "surface energy and work function", "of": {"face": "(0 0 1)", "termination": "half a plane of Cd, with As at 1.71 Å beneath it as cut"}, "method": {"name": "r²SCAN on a slab", "program": "dft", "known_error": "In our r²SCAN tests, work functions were 0.2 eV too low on average and up to 0.7 (37 faces of 16 crystals), and five elements' mean surface energies within 21% of measurement; compounds' are untested."}, "notes": ["The surface stress is rough: in our test on one face of a metal, it went from 0.8 to 1.9 N/m with the mesh and the thickness.", "The cut leaves half of one plane on each side, and a face that ends in a whole plane can have very different values.", "The cut breaks 12.8 Cd–As (2.61 Å) bonds per nm², for the two new faces together.", "The slab is bare and stoichiometric. A learned potential (PET-OMat) chose its cut and starting positions, from which r²SCAN relaxed it. A reconstruction may have been missed, and no other thickness was tried."], "caution": "Some of these results are doubtful; see the notes after them.", "structure": {"cell": {"a": 3.954, "c": 6.145}, "sites": [["Cd", "1a", 0, 0, 0], ["Si", "1c", 0.5, 0.5, 0.5], ["As", "2g", 0, 0.5, 0.2777]], "relaxed_in": "r²SCAN", "starting_structure": "a calculated one from the Alexandria database", "slab": {"atoms": 24, "thickness_A": 18.4, "surface_cell": {"a": 5.59, "b": 5.59, "gamma": 90.0}}}, "values": {"surface_energy_J_per_m2": 0.59, "work_function_eV": null, "tensile_surface_stress_averaged_over_directions_N_per_m": 0.0, "outer_atoms_move_out_from_slab_middle_A": {"Cd": -1.0}}, "ground_state": {"method": "r²SCAN", "program": "dft", "energy_above_hull_meV_per_atom": 98, "magnetic_order": "none"}, "notes_on_the_results": {"notes": ["The crystal has next to no gap, but the slab has one of 0.28 eV, and its Fermi level is taken at the middle of that. So its levels are unreliable, and aren't given as values.", "The remaining notes are on the crystal's structure and ground state.", "The crystal lies 98 meV per atom above another structure of this formula, one from the Materials Project in space group I-42d.", "The ground state's bands, in r²SCAN, touch or overlap only slightly, and that functional can close a real gap."]}, "run_times": {"this_property": ["The learned potential PET-OMat, first guess at the structure, which DFT may not use (4 atoms): 11 s on 4 vCPUs (AMD EPYC).", "The learned potential PET-OMat, screening and relaxations of candidate slabs, 3 runs (at most 112 atoms): from 41 s (1 face) to 3.6 min (12 faces) on 16 vCPUs, summing to 5.0 min.", "r²SCAN relaxation in a fixed cell, 4 runs (cell with vacuum): from 19 s (24 atoms, 49 k-points, 5 steps) to 68 s (32 atoms, 30 k-points, 6 steps) on 16 vCPUs, summing to 2.6 min.", "r²SCAN single point, 4 runs (cell with vacuum): from 17 s (16 atoms, 126 k-points) to 2.2 min (28 atoms, 70 k-points) on 16 vCPUs, summing to 5.1 min.", "r²SCAN single point, 4 runs: from 35 s (8 atoms, 1,100 k-points) to 1.7 min (4 atoms, 2,240 k-points) on 4 vCPUs (Intel Xeon), summing to 3.9 min.", "r²SCAN single point with band energies, 2 runs (cell with vacuum): 61 s (24 atoms, 100 k-points, bands at 17 k-points) and 3.7 min (28 atoms, 70 k-points, bands at 22 k-points) on 16 vCPUs (Intel Xeon).", "Together these used 4.9 vCPU-hours.", "These runs were for 4 cuts of its faces together."]}}